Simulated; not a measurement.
{"formula": "Sc3MoO6", "space_group": "R-3", "property": "orbital make-up of the electronic states", "method": {"name": "r²SCAN+U (U = 2.7 eV on Mo), with Löwdin's projections of the states", "program": "our DFT code", "known_error": "In our tests on eleven compounds of Cr to Ni, VASP's U, which acts on other orbitals than our DFT code's, gave the d states 1 to 9 points more of the valence edge, in one made the lowest empty state another band's, and moved the d states' centre up by up to 0.4 eV and the anion's p down by up to 0.6 in the five where those were compared, while another choice of orbitals often changes a share by 10 to 60% of itself."}, "notes": ["Our DFT code projects the states on free atoms' orbitals, made orthogonal by Löwdin's method, and our own script averages over energy, so counts and shares are approximate.", "A shell's centre is the mean energy of the middle 80% of its filled states, over all its element's atoms, and its marks are the means around their 10% and 90% points. Its count includes its share of the bonds, so a formally empty shell has one too.", "What a shell has below the lowest energy that is counted, as in the 2s bands of N, O and F, is left out, so its count can be short.", "Energies are from the valence-band top, and states are counted down to −12 eV. A shell may have gaps between its marks, so its centre is a mean and needn't be a level. Weight in a distant band can pull a mark far out, and the centre too.", "The U lowers the filled states of the shell that it acts on and raises the empty ones, so these figures depend on its size.", "The shares of the highest filled and the lowest empty state are means over any states that are degenerate with them. Those within 0.3 eV can differ, since a flatter band nearby can outweigh that state.", "The rest of the states lies in shells that aren't named, such as most elements' outer s, or in no orbital, as between the atoms. Most metals' empty p shells aren't projected on, so their neighbours' counts and shares take in part of that weight.", "The d shell of Sc is wide enough to take in part of the neighbours' states, so its weight in the filled states can be too high.", "The remaining notes are on the crystal's structure and ground state.", "The gap in r²SCAN+U may be too narrow, but a U on Mo or W can also open a gap in a crystal that is really a metal.", "r²SCAN+U can choose the wrong magnetic order, or give one to a crystal that really has none.", "In r²SCAN+U, our DFT code puts Mo₂O₃, of which our lists have no measured sample, 0.2 eV per Mo below a mixture of Mo and MoO₂, while VASP, whose U acts on differently defined d orbitals, puts it 0.1 above. So the energy of a reaction in which trivalent Mo changes its valence is unsure by a few tenths of an eV per Mo, which can bear on the energy above the hull."], "values": {"filled_shells": {"Sc 3d": {"electrons_per_atom": 1.2, "centre_eV": -4.08, "lower_mark_eV": -5.4, "upper_mark_eV": -2.3}, "Mo 4d": {"electrons_per_atom": 4.1, "centre_eV": -2.71, "lower_mark_eV": -5.7, "upper_mark_eV": -0.1}, "O 2p": {"electrons_per_atom": 5.0, "centre_eV": -3.7, "lower_mark_eV": -5.3, "upper_mark_eV": -2.2}}, "shares_within_0.3_eV_of_the_valence_band_top_percent": {"Mo 4d": 60, "O 2p": 32, "Sc 3d": 5, "the rest": 3}, "shares_within_0.3_eV_of_the_conduction_band_bottom_percent": {"Sc 3d": 77, "Mo 4d": 14, "O 2p": 6, "the rest": 3}, "shares_of_the_highest_filled_state_percent": {"Mo 4d": 63, "O 2p": 27, "Sc 3d": 6, "the rest": 4}, "shares_of_the_lowest_empty_state_percent": {"Sc 3d": 79, "Mo 4d": 14, "O 2p": 4, "the rest": 3}}, "structure": {"cell": {"a": 8.915, "c": 10.51}, "sites": [["Sc", "18f", 0.0403, 0.2658, 0.2083], ["Mo", "3a", 0, 0, 0], ["Mo", "3b", 0, 0, 0.5], ["O", "18f", 0.0213, 0.218, 0.4005], ["O", "18f", 0.0272, 0.1875, 0.8674]], "relaxed_in": "r²SCAN+U (U = 2.7 eV on Mo)", "starting_structure": "a calculated one from the Alexandria database"}, "ground_state": {"method": "r²SCAN+U", "program": "our DFT code", "energy_above_hull_meV_per_atom": 18, "magnetic_order": "antiferromagnetic"}, "run_times": {"this_property": ["Our DFT code, r²SCAN+U single point with density of states (40 atoms, 4×4×4 k-mesh, 8×8×8 k-mesh for the density of states, spin-polarised): 9.0 min on 16 vCPUs (Intel Xeon)."]}}